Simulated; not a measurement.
{"formula": "Sr3ScTi2O9", "space_group": "P-3m1", "property": "relaxed structure and formation energy", "method": {"name": "r²SCAN", "program": "dft", "known_error": "On oxides and halides in our tests, it missed measured formation enthalpies by 0.07 eV per atom and volumes by 1% on average. Its competing phases and elements may have used any of our builds. Put on one zero, their energies agreed within 0.13 meV per atom in nine of ten, but about one magnetic run in fifty ended in another state."}, "notes": ["A learned potential took the relaxation's first steps, and DFT finished it. No distortion of lower symmetry was looked for, except any that an order of spins or orbitals brings, so the crystal may be unstable against one.", "The hull is built from a list of measured and predicted phases of these elements, in the same method. Most of those were relaxed by a learned potential and then loosely by DFT, which in a few left the potential's cell as it was.", "In our tests the cohesive energies of 22 transition metals missed by 0.4 eV per atom on average, and a compound carries its elements' errors in proportion.", "The states at the Fermi level are averaged over about 0.1 eV.", "A label such as Sr1 counts that element's sites, in the structure's order.", "Our list of phases has no other structure of this formula, so none was compared.", "r²SCAN can give a metal moments that are too large, or that the real one lacks, and can choose the wrong order."], "caution": "Some of these results are doubtful; see the notes after them.", "values": {"formation_energy_eV_per_atom": -3.325, "energy_above_hull_meV_per_atom": 38, "cohesive_energy_eV_per_atom": 6.28, "band_gap_eV": 0.0, "states_at_fermi_level_per_eV_per_atom": 0.28, "unenhanced_sommerfeld_coefficient_mJ_per_K2_per_mol_of_atoms": 0.67, "density_g_per_cm3": 4.83, "volume_Å3_per_atom": 12.54, "magnetic_order": "ferromagnetic", "kind_of_order_is_decided_in_this_method": false, "net_moment_μB_per_formula_unit": 0.99, "dimensions_of_bonding": 3, "is_polar": false, "nearest_neighbours_Å": {"Ti–O": 1.91, "Sc–O": 2.06, "Sr–O": 2.79}, "neighbours": {"Sr1": "12 O (6 at 2.79 and 6 at 2.81 Å) [SrO₁₂ cuboctahedron]", "Sr2": "12 O (3 at 2.79, 6 at 2.81 and 3 at 2.86 Å) [SrO₁₂ cuboctahedron]", "Sc": "6 O at 2.06 Å [ScO₆ octahedron]", "Ti": "6 O (3 at 1.91 and 3 at 1.99 Å) [TiO₆ octahedron]", "O1": "2 Ti at 1.99 Å (180° apart) and 4 Sr (2 at 2.79 and 2 at 2.81 Å)", "O2": "1 Ti at 1.91 Å, 1 Sc at 2.06 Å (Ti–O–Sc 178°) and 4 Sr (1 at 2.79, 2 at 2.81 and 1 at 2.86 Å)"}, "shortest_distances_of_other_pairs_Å": {"Sr–Ti": 3.43, "Sr–Sc": 3.44, "Sr–Sr": 3.96, "Sc–Ti": 3.97, "Ti–Ti": 3.99}, "lowest_mixture_of_other_formulas": [{"formula": "SrTiO3", "space_group": "I4/mcm", "share_of_atoms": 0.667, "formation_energy_eV_per_atom": -3.454, "structure_is_from": "the Materials Project"}, {"formula": "SrSc2O4", "space_group": "Pnma", "share_of_atoms": 0.233, "formation_energy_eV_per_atom": -3.647, "structure_is_from": "the Materials Project"}, {"formula": "SrO2", "space_group": "C2/c", "share_of_atoms": 0.1, "formation_energy_eV_per_atom": -2.097, "structure_is_from": "OQMD"}], "energy_above_that_mixture_meV_per_atom": 38}, "structure": {"cell": {"a": 5.615, "c": 6.89}, "sites": [["Sr", "1a", 0, 0, 0], ["Sr", "2d", "1/3", "2/3", 0.3293], ["Sc", "1b", 0, 0, 0.5], ["Ti", "2d", "1/3", "2/3", 0.8314], ["O", "3e", 0.5, 0, 0], ["O", "6i", 0.1716, 0.8284, 0.6752]], "relaxed_in": "r²SCAN", "before_relaxation": {"source": "a calculated one from the Alexandria database", "space_group": "P-3m1", "cell": {"a": 5.666, "c": 6.953}, "sites": [["Sr", "1a", 0, 0, 0], ["Sr", "2d", "1/3", "2/3", 0.3277], ["Sc", "1b", 0, 0, 0.5], ["Ti", "2d", "1/3", "2/3", 0.8314], ["O", "3e", 0.5, 0, 0], ["O", "6i", 0.1715, 0.8285, 0.675]]}}, "notes_on_the_results": {"notes": ["Through its 12 O, Sr1 shares faces with 6 Sr, 2 Sc and 6 Ti, and corners with 12 Sr. Through its 12 O, Sr2 shares faces with 6 Sr, 3 Sc and 5 Ti, and corners with 12 Sr. Through its 6 O, Sc shares faces with 8 Sr, and corners with 6 Ti. Through its 6 O, Ti shares faces with 8 Sr, and corners with 3 Sc and 3 Ti (Ti–O–Ti 180°).", "The formation energy is relative to fcc Sr (ferromagnetic in r²SCAN, unlike the real metal; the moments lower that metal by about 8 meV per Sr atom), hcp Sc (ferromagnetic in r²SCAN, unlike the real metal; the moments lower that metal by about 40 meV per Sc atom), ω-Ti (lower in r²SCAN than its usual form) and O₂ molecules.", "The SrO₂ in the mixture lies 9 meV per atom below a measured form, which is in space group I4/mmm (COD 1010114).", "The magnetic order is undecided, since the lowest states are too close to rank with confidence.", "Its Fermi level lies about 0.3 eV below a gap of about 2.8 eV, with 1 hole between them for every 15 atoms. The crystal's carriers and moments are those of holes in its anions' p bands. A functional without exact exchange spreads such holes too far, and so can a hybrid on the same symmetric structure. A real crystal would probably trap them, on single anions or in bonds between two, and not be a magnetic metal."]}, "run_times": {"relaxation_and_ground_state": ["The learned potential PET-MAD, first guess at the structure, which DFT may not use (15 atoms): 16 s on 4 vCPUs (AMD EPYC).", "r²SCAN single point, 4 runs (15 atoms): from 8 s (144 k-points, light settings) to 27 s (144 k-points, spin-polarised, light settings) on 4 vCPUs (AMD EPYC), summing to 61 s.", "r²SCAN single point, 6 runs: from 7 s (15 atoms, 525 k-points) to 23 s (30 atoms, 72 k-points, spin-polarised, light settings) on 16 vCPUs (AMD EPYC), summing to 86 s.", "r²SCAN relaxation (15 atoms, 288 k-points, spin-polarised, 4 steps): 16 s on 16 vCPUs (AMD EPYC).", "r²SCAN single point with band energies, 2 runs (15 atoms, 525 k-points, spin-polarised): 16 s (bands at 17 k-points) and 20 s (bands at 131 k-points) on 16 vCPUs (AMD EPYC).", "Together these used 42 vCPU-minutes."]}}